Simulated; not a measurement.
{"film": "amorphous In–Ga–Zn oxide (In:Ga:Zn = 3:1:1)", "defect": "two H in an oxygen vacancy", "series": "Pairs of H in oxygen vacancies in amorphous In–Ga–Zn oxide (In:Ga:Zn = 3:1:1), from site to site", "method": "Plane-wave PAW DFT in our DFT code, at the one k-point (¼, ¼, ¼) and at the film's own fixed lattice. r²SCAN found the structures, with the middle of a smooth cutoff at 330 eV in the searches and then at 540 eV. HSE06, DD-PBE0 and HISS are single points at those structures, at 510 eV. DD-PBE0 has 1/ε∞ = 0.26 of exact exchange, by the film's calculated ε∞, and HISS is a double range-separated hybrid. An even number of electrons was relaxed without spin, and then tested for a lower magnetic state in r²SCAN, but in the hybrids only at saddles with a narrow gap. \"HSE06, relaxed\" is no single point, but has each structure converged again in HSE06. At each charge DFT relaxed starting structures about the site, and for a full shell that stayed there a learned potential proposed more. The lowest form at the site was taken, which needn't be the lowest in the cell. Where hops were searched, it then settled, step by step, into any lower minimum that it reaches with its electrons kept, either over less than 0.2 eV or, if that minimum is no hop away, by a way no higher than its lowest hop. Values are for the settled form unless they say otherwise. At charge 0 only forms with both H on metals were searched, and others may lie lower. At +2, which was searched less widely, the pair is H₂, or one H on metal with a hydroxyl near it. A formation energy has the Fermi level at the conduction edge, counts O from ½O₂ and H from ½H₂ at rest, and has Kumagai and Oba's correction for a charge's images. A level (q/q′) is the Fermi level at which those charges tie. Levels are counted from the same method's conduction edge in the perfect cell, with its atoms at rest, so a negative one is in the gap and a positive one in the band. That edge is at Γ, from a 2×2×2 mesh. Electrons that spread over more than a quarter of the atoms are the band's, and give no value. Atoms' shares and charges, lengths and harmonic wavenumbers are r²SCAN's. A free energy adds the ideal gas and three modes for each atom that comes or goes, and no other change in the film's vibrations or edges. To see whether the glass itself had relaxed, each full shell's form was undone, with any missing O put back in the best of up to 25 holes. A form one hop away wasn't, and may include such a gain. It's the end of one of the lowest few hops, and others may end lower. In, Ga and Zn count as bonded to O within 2.65, 2.35 and 2.5 Å, and to H within 2.45, 2.2 and 2.25. A bond to O is broken or made if it passes that by 0.15 Å on both sides. Coordinates are in Å from the O, the vacant site, the H or the middle of two H.", "film's_making": "The film is modelled by 8 cubic, periodic and stoichiometric cells of 168 atoms, with no surface and no hydrogen of their own. A learned potential cooled each from a melt, at 10 K/ps from 1,900 to 700 K, at no pressure. r²SCAN relaxed the cells to zero pressure, though a cube keeps a shear stress of about 1 GPa, and aged them: it put a vacancy (neutral, and +2) or a proton at each O, or a hydride beside each metal atom, relaxed, undid that and relaxed again, and kept any form that was over 0.04 eV lower with no O–O or metal–metal bond. A wider search can still find lower ones. A sputtered or ALD film isn't made so, and its structure may differ.", "known_errors": "At 34 sites r²SCAN's search was repeated with twice the effort and another seed. Of their 60 forms, 49 kept their energy within 0.05 eV. Seven came out lower, by up to 0.4 eV (about 30% of r²SCAN's gap), and four higher, by up to 0.75. Forms in five compositions were relaxed again in cells eight times as large, in r²SCAN at the lower cutoff and with no new search. Some bare vacancies then gave their electrons to the band, and fell by 0.4 to 1.5 eV (30% of r²SCAN's gap or more), so the small cell can hold forms that a film wouldn't. They were all three neutral ones whose filled level lay within 0.3 eV of the conduction edge, three of 13 from there to 0.7, and seven of nine at +1 within 0.6, but none of 13 deeper forms. With electrons kept at the defect, 39 levels moved by 0.05 eV (root mean square; 4% of that gap), and 81 formation energies by 0.06, but 20 others, in which more than five atoms move over 0.5 Å, by 0.18 (15%). At the same structures, 16 r²SCAN levels differed in VASP by 0.04 eV, and 40 formation energies by 0.07 (root mean squares; 3 and 5% of the gap). From each method's conduction edge, 29 levels lay on average 0.57 eV higher in r²SCAN than in the RPA with G₀W₀'s edge, and 0.40 higher in HSE06 (19 and 14% of G₀W₀'s gap). DD-PBE0's and HISS's differed from the RPA's by 2 and 5% of it (root mean squares), though their gaps are 17% wider.", "lab_check": "We found no measured thermodynamic level or formation energy of this defect in an amorphous film, so those and their trends with composition are unchecked. HSE06's gap of amorphous InGaZnO₄ is 21% under measured ones, and DD-PBE0's and HISS's are 8 to 9% over.", "cell": {"atoms": "In42 Ga14 Zn14 O98", "side_Å": 13.0, "film's_density_g/cm³": 6.27}, "site": "cell 3, site 136 (In3Ga), an O that was chosen at random, apart from its cell's others", "that_O_in_the_perfect_film": {"its_metals_(and_how_many_O_each_has)": "Ga at 1.87 Å (5 O), In at 2.18 Å (5 O), In at 2.25 Å (6 O), In at 2.30 Å (5 O)", "Bader_charge_e": -1.31, "electron's_potential_energy_over_the_mean_at_O_eV": -0.34}, "cell's_gap_eV": {"r²SCAN": 1.14, "HSE06": 2.22, "DD-PBE0": 3.01, "HISS": 3.12, "HSE06, relaxed": 2.33}, "calculated_static_permittivity_in_the_correction": 13.9, "charges": [{"charge": "+2", "starting_structures": "31, of which 1 went to another place or bonding", "hydrogen_is": "one H on metal and a hydroxyl", "hydrogen": [{"nearest_O_Å": 2.495, "its_metals": "Ga at 1.67 Å (4 O), In at 2.03 Å (5 O)", "other_H_Å": 2.514, "Bader_charge_e": -0.47}, {"nearest_O_Å": 0.993, "next_O_Å": 1.65, "between_those_O_Å": 2.61, "nearest_O's_metals": "Ga at 1.88 Å (4 O), In at 2.36 Å (5 O)", "other_H_Å": 2.514, "Bader_charge_e": 0.61}], "from_the_chosen_site_Å": 1.43, "film's_change": {"furthest_move": "O by 0.92 Å", "move_over_0.5_Å": "4 O, 2 In and 1 Zn", "bonds_broken": "2 In–O and 2 Zn–O", "bonds_made": "3 In–O, 1 Ga–O and 2 Zn–O"}, "atoms_within_3.5_Å_xyz": "H -1.00 0.64 0.41; H 1.00 -0.64 -0.41; O 1.46 0.45 0.75; O 0.69 -1.00 -1.27; Ga -0.18 0.42 1.84; In -1.62 -0.81 -0.87; In 1.65 1.87 -0.77; O -1.29 -2.43 0.38; O 0.25 -1.14 2.75; O 0.37 2.08 -2.33; O -2.65 0.73 -1.97; O 0.28 1.99 2.80; O -1.94 0.33 2.86", "H's_wavenumbers_cm⁻¹": [3134, 1535, 1251, 898, 824, 810], "formation_energy_eV": {"r²SCAN": 2.47, "HSE06": 2.58, "DD-PBE0": 3.28, "HISS": 3.6, "HSE06, relaxed": 2.69}, "of_which_the_images'_correction_in_r²SCAN_eV": 0.35, "to_add_for_a_free_energy_eV": {"note": "Those two gases can't be in equilibrium together. In H₂, water sets a far lower potential for O, which wasn't calculated."}}, {"charge": "+1", "starting_structures": "2, of which 2 gave electrons to the conduction band", "no_form": "r²SCAN found none here, and the hybrids weren't tried."}, {"charge": "0", "starting_structures": "39", "hydrogen_is": "two H on metals", "hydrogen": [{"nearest_O_Å": 2.335, "its_metals": "In at 1.70 Å (3 O)", "other_H_Å": 2.285, "Bader_charge_e": -0.34}, {"nearest_O_Å": 2.501, "its_metals": "Ga at 1.66 Å (4 O), In at 1.92 Å (5 O)", "other_H_Å": 2.285, "Bader_charge_e": -0.48}], "from_the_chosen_site_Å": 0.8, "film's_change": {"furthest_move": "O by 0.83 Å", "move_over_0.5_Å": "3 O, 1 Zn and 1 In", "bonds_broken": "2 In–O and 2 Zn–O", "bonds_made": "3 In–O, 1 Ga–O and 1 Zn–O"}, "atoms_within_3.5_Å_xyz": "H -0.27 0.96 0.55; H 0.27 -0.96 -0.55; Ga 1.05 -0.97 0.91; In -0.16 2.20 -0.61; O -0.72 -1.08 1.90; O 1.57 0.57 1.94; O 2.71 -0.86 -0.02; O -2.75 0.75 0.09; O 2.01 1.90 -0.88; In -0.24 -2.25 -1.88; In -2.61 -1.11 0.92; Zn -0.21 0.57 3.02; In 2.63 -0.05 -1.92; O -1.18 1.95 -2.39; O -2.19 -2.39 -0.71; O -1.42 -0.74 -2.94; Zn 2.92 1.65 0.85; O 1.47 -2.57 1.81", "H's_wavenumbers_cm⁻¹": [1925, 1650, 930, 776, 657, 431], "formation_energy_eV": {"r²SCAN": 4.75, "HSE06": 4.54, "DD-PBE0": 4.55, "HISS": 4.79, "HSE06, relaxed": 4.55}, "a_lower_form_one_hop_away": {"hop": "from two H on metals to one H on metal and a hydroxyl", "barrier_in_r²SCAN_eV": 0.72, "formation_energy_eV": {"r²SCAN": 4.51, "HSE06": 4.38, "DD-PBE0": 4.46, "HISS": 5.04, "HSE06, relaxed": 4.32}}, "to_add_for_a_free_energy_eV": {"for its H, against 0.05 bar of H₂": {"100 °C": 0.62}, "note": "Those two gases can't be in equilibrium together. In H₂, water sets a far lower potential for O, which wasn't calculated."}}], "level_(+2/0)_from_the_conduction_edge_eV": {"r²SCAN": 1.14, "HSE06": 0.98, "DD-PBE0": 0.64, "HISS": 0.59, "HSE06, relaxed": 0.93}, "that_level_with_the_lower_forms_one_hop_away_eV": {"r²SCAN": 1.02, "HSE06": 0.9, "DD-PBE0": 0.59, "HISS": 0.72, "HSE06, relaxed": 0.82}, "stable_charge_at_the_conduction_edge,_before_any_hop": {"r²SCAN": "+2", "HSE06": "+2", "DD-PBE0": "+2", "HISS": "+2", "HSE06, relaxed": "+2"}, "those_methods_agree_on_it": true, "formation_energy_of_this_site's_vacancy_with_no_H,_before_any_settling_elsewhere,_by_charge_eV": {"+2": {"r²SCAN": 3.74, "HSE06": 3.88, "DD-PBE0": 4.6, "HISS": 5.05, "HSE06, relaxed": 3.97}, "0": {"r²SCAN": 4.05, "HSE06": 3.71, "DD-PBE0": 3.73, "HISS": 4.01, "HSE06, relaxed": 3.7}}, "energy_of_filling_it_from_H₂,_for_each_H,_with_electrons_at_the_conduction_edge_eV": {"from charge 0 to 0": {"r²SCAN": 0.35, "HSE06": 0.42, "DD-PBE0": 0.41, "HISS": 0.39, "HSE06, relaxed": 0.43}, "from charge +2 to 0": {"r²SCAN": 0.5, "HSE06": 0.33, "DD-PBE0": -0.02, "HISS": -0.13, "HSE06, relaxed": 0.29}}, "note_on_the_runs": "A run of rough relaxations has up to four, with the time of all and the steps of the longest.", "run_times": ["rough r²SCAN relaxations of a search, in our DFT code, 35 runs (168 to 169 atoms): 79 to 747 s each on 8 vCPUs (AMD EPYC, Intel Xeon).", "relaxations with a learned potential, and not DFT, 2 runs (169 atoms): 4 to 7 s each on one shared H100.", "r²SCAN relaxation and single point, in our DFT code, 5 runs (168 to 169 atoms): 217 to 344 s each on 8 vCPUs (AMD EPYC).", "single points in HSE06, DD-PBE0, HISS, with the search for lower states, in our DFT code, 3 runs (168 to 169 atoms): 37 to 52 s each on one H200.", "HSE06 relaxation and single point, in our DFT code, 3 runs (168 to 169 atoms): 21 to 31 s each on one H200.", "r²SCAN force constants by finite differences, in our DFT code, 3 runs (168 to 169 atoms): 369 to 675 s each on 8 vCPUs (AMD EPYC).", "the molecule O₂ in each method, in our DFT code (2 atoms): 46 s on one H200.", "the molecule H₂ in each method, in our DFT code (2 atoms): 46 s on one H200.", "single points in r²SCAN, HSE06, DD-PBE0, HISS, with the search for lower states, in our DFT code (168 atoms): 135 s on one H200.", "single points in HSE06, with the search for lower states, in our DFT code (168 atoms): 39 s on one H200."]}